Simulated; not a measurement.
{"formula": "Mg3PoSe2", "space_group": "Cc", "property": "orbital make-up of the electronic states", "method": {"name": "r²SCAN+rVV10, with Löwdin's projections of the states", "program": "our DFT code", "known_error": "In our tests on 61 crystals, our DFT code and VASP agreed within 0.05 eV on a centre and 1 point on a share nine times in ten, but another choice of orbitals often changes a share by 10 to 60% of itself, and typically moves a centre by 0.1 eV, or by 0.3 for an early metal's d and 0.7 for a metal's p."}, "notes": ["Our DFT code projects the states on free atoms' orbitals, made orthogonal by Löwdin's method, and our own script averages over energy, so counts and shares are approximate.", "A shell's centre is the mean energy of the middle 80% of its filled states, over all its element's atoms, and its marks are the means around their 10% and 90% points. Its count includes its share of the bonds, so a formally empty shell has one too.", "Energies are from the valence-band top, and states are counted down to −17 eV. A shell may have gaps between its marks, so its centre is a mean and needn't be a level. Weight in a distant band can pull a mark far out, and the centre too.", "The shares of the highest filled and the lowest empty state are means over any states that are degenerate with them. Those within 0.3 eV can differ, since a flatter band nearby can outweigh that state.", "These states are calculated without spin–orbit coupling, which would split Po 6p and Se 4p.", "The remaining notes are on the crystal's structure and ground state.", "Nearly all the compounds of Po from which the hull is built are copies of like elements' compounds, so a missing competing phase is likelier than usual.", "Without spin–orbit coupling, the gap in r²SCAN+rVV10 of a compound of Pb, Bi or Po can be far wider than the real one, as it is in PbTe and Bi₂Te₃.", "With spin–orbit coupling a gap in r²SCAN+rVV10 is usually too narrow, so it needn't be nearer the real one than the gap without."], "caution": "Some of these results are doubtful; see the notes after them.", "values": {"filled_shells": {"Po 6p": {"electrons_per_atom": 5.3, "centre_eV": -1.13, "lower_mark_eV": -3.0, "upper_mark_eV": -0.3}, "Se 4p": {"electrons_per_atom": 5.4, "centre_eV": -2.23, "lower_mark_eV": -3.4, "upper_mark_eV": -1.0}}, "shares_within_0.3_eV_of_the_valence_band_top_percent": {"Po 6p": 79, "Se 4p": 16, "the rest": 5}, "shares_within_0.3_eV_of_the_conduction_band_bottom_percent": {"Se 4p": 3, "Po 6p": 2, "the rest": 95}, "shares_of_the_highest_filled_state_percent": {"Po 6p": 78, "Se 4p": 19, "the rest": 3}, "shares_of_the_lowest_empty_state_percent": {"the rest": 100}}, "structure": {"cell": {"a": 7.533, "b": 13.07, "c": 7.509, "beta": 109.2}, "sites": [["Mg", "4a", 0, 0.0818, 0], ["Mg", "4a", 0.036, 0.2356, 0.5025], ["Mg", "4a", 0.0423, 0.4011, 0.0284], ["Po", "4a", 0.3996, 0.0862, 0.131], ["Se", "4a", 0.3993, 0.2561, 0.6368], ["Se", "4a", 0.4018, 0.4175, 0.1357]], "relaxed_in": "r²SCAN+rVV10", "starting_structure": "a guess, made by putting other elements into another crystal's structure, with its cell estimated from like compounds, by learned potentials and a fit to DFT's volumes"}, "ground_state": {"method": "r²SCAN+rVV10", "program": "our DFT code", "energy_above_hull_meV_per_atom": 36, "magnetic_order": "none"}, "notes_on_the_results": {"notes": ["The rest of the states lies in shells that aren't named, such as most elements' outer s, or in no orbital, as between the atoms. At the conduction-band bottom it is so large that the named shells are a poor description. Most metals' empty p shells aren't projected on, so their neighbours' counts and shares take in part of that weight."]}, "run_times": {"this_property": ["Our DFT code, r²SCAN+rVV10 single point with density of states (12 atoms, 4×4×4 k-mesh, 648-point k-mesh for the density of states): 37 s on 16 vCPUs (AMD EPYC)."]}}